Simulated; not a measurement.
{"step": "cyclo[CH(SiCl3)CHCHCHCH]* → cyclo[CH(SiCl2)CHCHCHCH]* + Cl*", "face": "tetragonal MoSi₂(112)", "about": "Part of a network of reactions for the thermal atomic layer deposition of MoSi2 on itself. The slab was cut from the crystal at rev-vdW-DF2's lattice (a = 3.215, c = 7.867 Å), and is 8.3 Å thick, with its lowest 57% of atoms held and Si outermost. In rev-vdW-DF2 it had the lowest surface energy of 19 endings of 9 low-index faces that aren't polar, each in its smallest cell, at chemical potentials midway between those of the film's equilibria with its two neighbouring solids. In rev-vdW-DF2's tests of this slab with Cl, CO and an adatom, a finer k-mesh than the energies' moved an energy of adsorption by up to 0.02 eV (1.8%), a wider cell (where the site was the same) by 0.03 eV (2.3%), and more held layers by 0.09 eV (7.4%), where the percentages are of those energies' mean size. Its outer atoms shift off their symmetric places, in patterns that lie within 0.02 eV a cell of one another. The film is taken to be this form of the crystal, though it may grow in another, or be amorphous.", "method": "Plane-wave PAW DFT in our DFT code. rev-vdW-DF2 made the structures and vibrations, from starts that learned potentials proposed, and r²SCAN+rVV10, optB88-vdW and RPBE are single points on those structures. optB88-vdW is close kin to rev-vdW-DF2, so their agreement shows little, and RPBE has no dispersion, so it binds large fragments too weakly. A star marks what is adsorbed. Each fragment is alone in its cell on a clean face, where a film that grows is crowded and rough. Energies are electronic, with no zero-point energy unless they say so. The slab is Mo24Si60, with its lowest 48 atoms held, in a cell of 1.24 nm² by 27.5 Å, with a dipole correction. Its k-mesh is 2×2 shifted for structures and 3×3 for energies, which are extrapolated from a Gaussian smearing of 0.2 eV. Each energy had a search for lower electronic states. rev-vdW-DF2's also tested for a magnet, and the other methods have spin only where it found one. Wavenumbers are with the slab held still, so by the reduced mass the stretch of a bond to one of its atoms is too low, by up to about half where that atom is much the lighter. Reactants and products are each at their lowest found, and apart, from runs that aren't among those timed here. For a metal complex that any cycle doses, a whole silane, H2, O2, O3 and N2O, that is only among the forms in which it lands from the gas. Free molecules and solids were relaxed in rev-vdW-DF2 too, in cells and meshes of their own, and each method has one cutoff for them and the slab. Atoms count as bonded within 1.22 times the sum of their covalent radii plus 0.1 Å, and hollows of different stacking aren't told apart.", "search": "The learned potential PET-MAD began 18 scans and 40 guesses with the bonds half made, and refined the lowest, which it also tried at 24 other places. Another learned potential climbed from 32 copies of the lowest tops. DFT tried 4 of the lowest paths, and a lower one may exist. Moves between sites and conformers are taken to be faster than the step. One calculator jumped between all these structures, which is the likely cause of any warning on its trajectory's energy.", "known_errors": ["Against 15 barriers of small molecules on Ru, Rh, Ir and NiAl, derived from measurements (three are those of functionals that match molecular beams, one of them RPBE), the mean absolute error was 0.41 eV (46% of the mean size) in rev-vdW-DF2, 0.50 (55%) in r²SCAN+rVV10, 0.35 (39%) in optB88-vdW and 0.16 (18%) in RPBE. On average rev-vdW-DF2 put the 7 from the gas 0.56 eV (77%) too low, the 5 splittings on the surface 0.29 eV (31%) too low and the 3 recombinations 0.28 eV (22%) too high. In rev-vdW-DF2, 29 differences between them of over 0.2 eV (0.87 on average) were 58% off, and 86% had the right sign. So rev-vdW-DF2 missed our pass mark (0.2 eV and 25%, with differences under 50% off and 85% right in sign). RPBE met it. Trends between faces are barely tested. No measured case had a halogen, a precursor or a large ligand, or was on Mo or a silicide.", "A random 162 steps were searched again on PET-MAD alone, about three times as hard and from another seed. In rev-vdW-DF2 its top was over 0.1 eV lower (about 14% of a typical barrier) in 24, and that much higher in 11. Only 10 of the lower ones were converged saddles that lead to the products, and those were at most 0.5 eV lower.", "As a test of the program alone, VASP made r²SCAN+rVV10 single points on the same structures for 1099 steps of smaller fragments without spin. Its barriers differed from our DFT code's by a mean 0.004 eV (0.6% of their mean size), and by at most 0.03."], "outcome": "The top is a saddle that was converged on DFT's forces, with a negative curvature along its mode. DFT relaxations from its two sides gave the structures before and after it. Those could stop at 0.05 eV/Å, so either may be a shelf and no true minimum.", "top_above_the_reactants_eV": {"rev-vdW-DF2": 1.63, "r²SCAN+rVV10": 1.9, "optB88-vdW": 1.61, "RPBE": 1.53, "range": "0.37 eV, 22% of their mean size (0.29 eV without RPBE)"}, "top_above_the_free_molecule_eV": {"rev-vdW-DF2": -0.28, "r²SCAN+rVV10": -0.11, "optB88-vdW": -0.37, "RPBE": 0.94, "range": "1.31 eV, 308% of their mean size (0.26 eV without RPBE)", "signs": "differ, but only by RPBE's"}, "reaction_energy_eV": {"rev-vdW-DF2": -1.03, "r²SCAN+rVV10": -1.06, "optB88-vdW": -0.94, "RPBE": -0.55, "range": "0.51 eV, 57% of their mean size (0.12 eV without RPBE)", "signs": "agree"}, "rates": {"about": "By transition-state theory, at kT/h over the highest in free energy of the top and the two sides, with no tunnelling, diffusion or count of equivalent paths. Where two fragments meet, a constant is per site, and is to be multiplied by both coverages. The adsorbate's atoms vibrate harmonically on a rigid slab, with imaginary modes and those under 50 cm⁻¹ raised to that, which understates the entropy of what is loosely bound.", "°C": [200, 300, 400], "forward": {"rev-vdW-DF2_zero_point_change_to_the_top_eV": -0.06, "rev-vdW-DF2_prefactor_over_the_top_at_300_°C_per_s": "1.2e+14", "log10_rate_constant_per_s": {"rev-vdW-DF2": [-2.7, 0.3, 2.4], "r²SCAN+rVV10": [-5.6, -2.1, 0.4], "optB88-vdW": [-2.5, 0.5, 2.6], "RPBE": [-1.7, 1.2, 3.2], "range": [3.9, 3.3, 2.8], "range_without_RPBE": [3.1, 2.6, 2.2]}}, "backward": {"rev-vdW-DF2_zero_point_change_to_the_top_eV": -0.04, "rev-vdW-DF2_prefactor_over_the_top_at_300_°C_per_s": "1.1e+15", "log10_rate_constant_per_s": {"rev-vdW-DF2": [-13.1, -8.1, -4.6], "r²SCAN+rVV10": [-16.3, -10.7, -6.8], "optB88-vdW": [-11.9, -7.1, -3.7], "RPBE": [-6.9, -3.0, -0.2], "range": [9.4, 7.7, 6.6], "range_without_RPBE": [4.4, 3.6, 3.1]}}, "from_the_gas": {"about": "Of an ideal gas that is trapped at every collision, and then either leaves or takes this step, on 15 sites a nm².", "collisions_per_site_and_s_at_10_Pa": [5700.0, 5200.0, 4800.0], "log10_chance_per_collision": {"rev-vdW-DF2": [-2.3, -2.6, -2.9], "r²SCAN+rVV10": [-4.1, -4.1, -4.1], "optB88-vdW": [-1.3, -1.8, -2.2], "RPBE": [-15.2, -13.4, -12.0], "range": [13.9, 11.6, 9.8], "range_without_RPBE": [2.8, 2.3, 1.9]}}}, "in_rev-vdW-DF2": {"apart": {"cyclo[CH(SiCl3)CHCHCHCH]*": "C to 1 Si (×2)", "Cl*": "Cl to 1 Si", "cyclo[CH(SiCl2)CHCHCHCH]*": "Si to 1 Mo and 1 Si; C to 1 Si (×4)"}, "along_the_path": {"before": {"eV_against_the_top_on_the_structures_mesh": -0.78, "parting_Si2–Cl3_Å": 2.06, "bonded": "C to 1 Si"}, "top": {"eV_against_the_top_on_the_structures_mesh": 0.0, "parting_Si2–Cl3_Å": 2.53, "bonded": "Cl to 1 Si; C to 1 Si"}, "after": {"eV_against_the_top_on_the_structures_mesh": -0.33, "parting_Si2–Cl3_Å": 3.68, "bonded": "Cl to 1 Si; C to 1 Si"}}, "at_the_top": {"bonds_to_the_slab_Å": {"Cl3–Si(s)": [2.34], "C13–Si(s)": [2.03]}, "own_bonds_Å": {"Cl1–Si2": 2.09, "Si2–Cl3": 2.53, "Si2–Cl4": 2.09, "Si2–C5": 1.96, "C5–C7": 1.46, "C7–C9": 1.4, "C9–C11": 1.39, "C5–C13": 1.52, "C11–C13": 1.46}, "bader_charge_e": -0.8, "bader_charges_e": {"Cl1": -0.73, "Si2": 2.1, "Cl3": -0.64, "Cl4": -0.71, "C5": -0.54, "C7": -0.06, "C9": -0.01, "C11": -0.04, "C13": -0.47}, "work_function_eV": {"clean": 4.58, "with_it": 4.73}, "largest_move_of_a_slab_atom_Å": 0.1, "wavenumbers_cm-1": "162i 16 31 49 54 78 82 104 109 132 146 176 211 225 287 372 475 513 573 677 732 774 792 815 882 915 933 984 1027 1053 1065 1084 1211 1233 1309 1402 1439 2854 3011 3109 3120 3131", "structure_Å": "Cl1 0.00 0.00 4.13; Si2 -1.92 -0.76 3.82; Cl3 -1.44 -2.78 2.38; Cl4 -3.02 -0.51 5.58; C5 -2.67 0.31 2.36; H6 -1.95 -0.01 1.58; C7 -2.63 1.72 2.72; H8 -1.72 2.29 2.88; C9 -3.94 2.20 2.93; H10 -4.19 3.20 3.27; C11 -4.85 1.19 2.64; H12 -5.93 1.25 2.75; C13 -4.15 0.03 2.10; H14 -4.55 -0.96 2.34; Si(s) -1.14 -3.10 0.08; Si(s) -4.34 0.09 0.08"}}, "notes": ["cyclo[CH(SiCl3)CHCHCHCH]* is taken as it lands from the gas, with no full bond from its Si to the slab. A form with one may be much lower, and may be the one in which it lands on another face."], "doubts": ["Some of these results are doubtful; see the notes after them."], "notes_on_the_results": {"doubts": ["cyclo[CH(SiCl2)CHCHCHCH]* moves an atom of the slab by 1.02 Å, so it doesn't simply lie on the face as that was cut."]}, "run_times": ["a search for a fragment's poses with the learned potential PET-MAD (98 atoms): 710 s on 16 vCPUs (AMD EPYC).", "a search for a step's saddles with the learned potential PET-MAD (98 atoms): 1,481 s on 16 vCPUs (AMD EPYC).", "rev-vdW-DF2 search for a saddle and its ends in our DFT code, with the learned potential PET-MAD choosing the steps, 2 runs (98 atoms): 519 to 3,006 s each on 16 vCPUs (Intel Xeon).", "rev-vdW-DF2 relaxation of a slab in our DFT code (84 atoms): 23 s on 16 vCPUs (AMD EPYC).", "rev-vdW-DF2 single point on a slab in our DFT code, with a search for lower electronic states, 3 runs (84 to 98 atoms): 18 to 254 s each on 16 vCPUs (AMD EPYC).", "r²SCAN+rVV10 single point on a slab in our DFT code, with a search for lower electronic states, 2 runs (84 to 98 atoms): 123 to 126 s each on 16 vCPUs (AMD EPYC).", "optB88-vdW single point on a slab in our DFT code, with a search for lower electronic states, 2 runs (84 to 98 atoms): 34 to 46 s each on 16 vCPUs (AMD EPYC).", "RPBE single point on a slab in our DFT code, with a search for lower electronic states, 2 runs (84 to 98 atoms): 23 to 158 s each on 16 vCPUs (AMD EPYC, Intel Xeon).", "searches for saddles and their ends with a learned potential, and not DFT (98 atoms): 9 s on one shared H100.", "rev-vdW-DF2 force constants of an adsorbate by finite differences in our DFT code, 3 runs (98 atoms): 410 to 1,504 s each on 16 vCPUs (AMD EPYC, Intel Xeon)."]}